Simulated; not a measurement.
{"formula": "HfTi3Al2", "space_group": "P-3m1", "property": "orbital make-up of the electronic states", "method": {"name": "r²SCAN, with Löwdin's projections of the states", "program": "our DFT code", "known_error": "In our tests on 61 crystals, our DFT code and VASP agreed within 0.05 eV on a centre and 1 point on a share nine times in ten, but another choice of orbitals often changes a share by 10 to 60% of itself, and typically moves a centre by 0.1 eV, or by 0.3 for an early metal's d and 0.7 for a metal's p."}, "notes": ["Our DFT code projects the states on free atoms' orbitals, made orthogonal by Löwdin's method, and our own script averages over energy, so counts and shares are approximate.", "A shell's centre is the mean energy of the middle 80% of its filled states, over all its element's atoms, and its marks are the means around their 10% and 90% points. Its count includes its share of the bonds, so a formally empty shell has one too.", "Energies are from the Fermi level, and states are counted down to −17 eV. A shell may have gaps between its marks, so its centre is a mean and needn't be a level. Weight in a distant band can pull a mark far out, and the centre too.", "Densities of states are of both spins, and are converged to about 5%, except beside narrow peaks and in dips. Those at the Fermi level are averaged over about 0.1 eV, so beside a steep edge they take in its tail.", "The rest of the states lies in shells that aren't named, such as most elements' outer s, or in no orbital, as between the atoms. Most metals' empty p shells aren't projected on, so their neighbours' counts and shares take in part of that weight.", "These states are calculated without spin–orbit coupling, which would split Hf 5d."], "structure": {"cell": {"a": 4.599, "c": 5.66}, "sites": [["Hf", "1a", 0, 0, 0], ["Ti", "1b", 0, 0, 0.5], ["Ti", "2d", "1/3", "2/3", 0.2584], ["Al", "2d", "1/3", "2/3", 0.7489]], "relaxed_in": "r²SCAN", "starting_structure": "a calculated one from the Alexandria database"}, "values": {"filled_shells": {"Hf 5d": {"electrons_per_atom": 3.2, "centre_eV": -1.68, "lower_mark_eV": -4.5, "upper_mark_eV": -0.3}, "Ti 3d": {"electrons_per_atom": 2.9, "centre_eV": -1.21, "lower_mark_eV": -3.4, "upper_mark_eV": -0.2}, "Al 3p": {"electrons_per_atom": 2.5, "centre_eV": -2.24, "lower_mark_eV": -4.7, "upper_mark_eV": -0.8}}, "states_at_the_fermi_level_per_eV_per_atom": 0.95, "mean_states_per_eV_per_atom_in_ranges_from_the_fermi_level": {"−1.5 to 0 eV": 1.08, "−0.3 to 0 eV": 1.01, "0 to 0.3 eV": 0.93, "0 to 1.5 eV": 0.86}, "shares_at_the_fermi_level_percent": {"Ti 3d": 72, "Hf 5d": 15, "Al 3p": 6, "the rest": 6}, "states_at_the_fermi_level_per_eV_per_atom_of_its_element": {"Hf 5d": 0.86, "Ti 3d": 1.38, "Al 3p": 0.18}}, "ground_state": {"method": "r²SCAN", "program": "our DFT code", "energy_above_hull_meV_per_atom": 31, "magnetic_order": "none"}, "notes_on_the_results": {"notes": ["Within 1.5 eV of the Fermi level the density of states, per eV and atom and averaged over about 0.1 eV, is highest (1.44) at +1.35 eV. Within 1.5 eV of the Fermi level it is lowest (0.13) at +0.50 eV."]}, "run_times": {"this_property": ["Our DFT code, r²SCAN single point with density of states (6 atoms, 567 k-points, 3,468-point k-mesh for the density of states): 12 s on 16 vCPUs (AMD EPYC)."]}}